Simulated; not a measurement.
{"material": "ScPt on ZnO(0001)", "family": "contacts to zinc oxide and gallium oxide", "design": {"semiconductor": "ZnO", "face": "(0001)", "contact": "ScPt"}, "name": "ScPt on ZnO(0001)", "semiconductor": "ZnO", "semiconductor_face": "(0001)", "contact": "ScPt", "contact_structure": "relaxed from COD 1523662", "contact_space_group": "Pm-3m", "spin": "none, so any magnetic order is left out", "terminating_element": null, "segregated_element": null, "method": "Periodic cells of alternating semiconductor and contact, each with two interfaces and its own orientation of the contact, which takes the strain. The learned potential PET-MAD chose each cell's endings and arrangement. Our DFT code then relaxed all but the semiconductor's middle in r²SCAN (PAW, 480 eV). A barrier joins r²SCAN's Fermi level to the bulk's HSE06 band edges through the electrostatic potential in that middle, with spin–orbit coupling in the valence edge. It is the named face's, and the interface energy is the mean of that face's and the opposite one's. The interface energy is against the bulk semiconductor and the strained contact, whose strain energy is the learned potential's, at the chemical potentials given, which are in the middle of any range that is left free, and against the pure element for any added atoms. That with no reservoir has each cell at the potentials that favour it least, of those that the two crystals allow. A relaxation has settled once its forces are under 0.12 eV/Å and the next step promises under 0.03 eV, or once they are under 0.35 eV/Å and two steps have gained under 0.03 eV.", "check_against_measurements": {"summary": "This method failed its comparison with measurements on such contacts. Against published electron barriers of 28 contacts on ZnO and β-Ga₂O₃, it was 0.57 eV off (root mean square), and 0.28 eV too low on average. The difference between two contacts was 0.75 eV off, which is worse than the 0.25 eV of predicting none, as it makes barriers vary with the metal far more than measured ones do. Compounds and interface energies are unchecked. That comparison came before the search was made to favour stoichiometric faces, and a rerun of most of its cases was still worse than predicting none. The calculated gaps of ZnO and β-Ga₂O₃ are only 2.50 and 4.19 eV, against a measured 3.35 (as quoted in Allen's thesis, University of Canterbury, 2008) and 4.88 (as quoted by Mock et al., Physical Review B 96, 245205, 2017), so hole barriers are probably too low. So these values are this method's, and aren't known to be a real contact's.", "properties": {}}, "notes": ["on this polar face the barrier is rough, as the potential's slope in the semiconductor's middle is followed in a straight line to the face", "every interface is clean and at 0 K; the search lets the outer 3 to 4 Å of each crystal mix, which for a reactive metal can take up most or all of the contact, as that may be only 11 Å thick", "the search is short and can miss the lowest arrangement, and the barriers have no image lowering or band bending", "the k-mesh is shifted to leave out the zone's centre, so states at a band's very edge aren't sampled; a negative barrier means that the Fermi level lies in the band, and its size is rough", "VASP supplied the band edges' small steps from the k-mesh to the true extrema, and the spin–orbit shift", "in choosing the cells, any more or less O than a stoichiometric face has was priced at whichever end of the semiconductor's range of chemical potentials favours it least", "the search could add or remove outer atoms, so the element that meets the contact needn't be the one that usually ends this face"], "caution": "Some of these results are doubtful; see the notes after them.", "electron_barrier_eV": -0.95, "hole_barrier_eV": 3.45, "hse06_band_gap_eV": 2.5, "interface_energy_J_per_m2": -2.86, "interface_energy_with_no_reservoir_J_per_m2": -0.21, "values_are": "means over the cells", "cells_without_a_result": 0, "barrier_standard_error_eV": 0.27, "barrier_standard_error_is": "from the 0.27 eV by which such a contact's cells usually scatter", "chemical_potentials_against_the_elements_eV": {"Zn": -1.64, "O": -1.64, "Sc": -1.32, "Pt": -1.32}, "cells": [{"contact_face": "(111)", "contact_strains_percent": [6.5, 6.5], "area_angstrom2": 63.6, "formula": "O71Pt20Sc26Zn63", "electron_barrier_eV": -0.95, "hole_barrier_eV": 3.45, "interface_energy_J_per_m2": -2.86, "rough_electron_barrier_at_the_opposite_face_eV": 0.51, "depth_of_the_deepest_atom_whose_bonding_differs_from_the_bulks_angstrom": 5.1, "k_mesh": [4, 4, 1], "largest_force_eV_per_angstrom": 0.09, "relaxation_settled": true, "thickest_mixed_layer_angstrom": 2.9, "contact_atoms": 46, "contact_atoms_over_3.6_angstrom_from_the_semiconductors": 20, "structure_from_the_learned_potential": {"lattice_angstrom": [[-1.619, 8.415, 0.0], [-6.478, -5.61, 0.0], [1.575, 0.476, 39.377]], "species": ["Pt", "Pt", "Pt", "Sc", "O", "Sc", "Sc", "Pt", "Pt", "Zn", "O", "O", "O", "Sc", "Sc", "Sc", "O", "O", "O", "O", "Zn", "Zn", "Zn", "Zn", "Zn", "Zn", "O", "O", "O", "O", "O", "O", "O", "Zn", "Zn", "Zn", "Zn", "Zn", "Zn", "Zn", "O", "O", "O", "O", "O", "O", "O", "Zn", "Zn", "Zn", "Zn", "Zn", "Zn", "Zn", "O", "O", "O", "O", "O", "O", "O", "Zn", "Zn", "Zn", "Zn", "Zn", "Zn", "Zn", "O", "O", "O", "O", "O", "O", "O", "Zn", "Zn", "Zn", "Zn", "Zn", "Zn", "Zn", "O", "O", "O", "O", "O", "O", "O", "Zn", "Zn", "Zn", "Zn", "Zn", "Zn", "Zn", "O", "O", "O", "O", "O", "O", "O", "Zn", "Zn", "Zn", "Zn", "Zn", "Zn", "Zn", "Zn", "Zn", "Zn", "Zn", "Zn", "Zn", "O", "O", "O", "O", "O", "O", "Zn", "O", "Zn", "Zn", "Zn", "Zn", "O", "O", "O", "O", "Zn", "O", "O", "Zn", "O", "Sc", "Sc", "O", "Sc", "Sc", "O", "O", "O", "O", "Zn", "O", "Sc", "O", "Sc", "Sc", "Pt", "Sc", "Pt", "Pt", "Pt", "Pt", "Pt", "Sc", "Sc", "Sc", "Pt", "Pt", "Pt", "Sc", "Sc", "Sc", "Pt", "Pt", "Pt", "Sc", "Sc", "Sc", "Pt", "Pt", "Pt", "Sc", "Sc", "Sc"], "cartesian_positions_angstrom": [[-6.298, -2.479, -15.356], [-4.325, 3.428, -15.349], [-2.322, 7.306, -15.442], [-6.0, 1.032, -14.603], [-3.81, 0.501, -14.525], [-1.697, 1.287, -14.389], [-3.42, -2.557, -14.298], [-6.807, 3.64, -13.911], [-2.46, 4.941, -13.784], [-4.289, 3.358, -12.738], [-5.986, 0.304, -12.779], [-1.878, 0.419, -12.602], [-4.211, -1.703, -12.718], [-6.207, -1.68, -12.67], [-3.879, 0.261, -12.342], [-1.878, 7.666, -12.229], [-4.382, 2.052, -11.208], [-7.413, 3.317, -11.008], [-2.386, 6.288, -10.894], [-6.328, -1.733, -10.668], [-5.964, 2.486, -10.093], [-1.52, 4.796, -10.097], [-6.875, -3.723, -10.109], [-2.752, 2.03, -10.047], [-4.599, -1.2, -9.882], [-2.238, -1.259, -9.962], [-1.62, 4.692, -8.169], [-6.408, 1.899, -8.303], [-6.449, -3.755, -8.157], [-4.872, 4.668, -8.22], [-3.248, 1.88, -8.11], [-4.884, -0.947, -7.984], [-1.634, -0.952, -8.115], [-4.821, -2.887, -7.484], [-3.298, 5.559, -7.52], [-4.822, 2.876, -7.489], [-1.577, 2.81, -7.49], [-8.074, 2.774, -7.587], [-6.488, 0.062, -7.515], [-3.233, 0.029, -7.448], [-4.861, -2.809, -5.509], [-6.491, 0.024, -5.542], [-3.23, 0.004, -5.497], [-4.858, 2.81, -5.532], [0.008, -0.011, -5.59], [-1.614, 2.809, -5.531], [-3.238, 5.605, -5.55], [-6.479, -3.764, -4.908], [-1.618, 4.681, -4.902], [-4.872, -0.932, -4.912], [-6.481, 1.884, -4.898], [-1.601, -0.941, -4.912], [-3.237, 1.879, -4.896], [-4.854, 4.682, -4.894], [-6.478, -3.74, -2.929], [-1.619, 4.675, -2.929], [-4.858, -0.935, -2.929], [-6.478, 1.87, -2.929], [-1.619, -0.935, -2.929], [-3.239, 1.87, -2.929], [-4.858, 4.675, -2.929], [-4.858, -2.805, -2.296], [-6.478, 0.0, -2.296], [-3.239, 0.0, -2.296], [-4.858, 2.805, -2.296], [0.0, 0.0, -2.296], [-1.619, 2.805, -2.296], [-3.239, 5.61, -2.296], [-4.858, -2.805, -0.316], [-6.478, 0.0, -0.316], [-3.239, 0.0, -0.316], [-4.858, 2.805, -0.316], [0.0, 0.0, -0.316], [-1.619, 2.805, -0.316], [-3.239, 5.61, -0.316], [-6.478, -3.74, 0.316], [-1.619, 4.675, 0.316], [-4.858, -0.935, 0.316], [-6.478, 1.87, 0.316], [-1.619, -0.935, 0.316], [-3.239, 1.87, 0.316], [-4.858, 4.675, 0.316], [-6.478, -3.74, 2.296], [-1.619, 4.675, 2.296], [-4.858, -0.935, 2.296], [-6.478, 1.87, 2.296], [-1.619, -0.935, 2.296], [-3.239, 1.87, 2.296], [-4.858, 4.675, 2.296], [-4.858, -2.805, 2.929], [-6.478, 0.0, 2.929], [-3.239, 0.0, 2.929], [-4.858, 2.805, 2.929], [0.0, 0.0, 2.929], [-1.619, 2.805, 2.929], [-3.239, 5.61, 2.929], [-4.844, -2.82, 4.935], [-6.493, -0.014, 4.927], [-3.267, 0.02, 4.962], [-4.879, 2.852, 4.93], [0.012, 0.026, 4.927], [-1.588, 2.787, 4.938], [-3.29, 5.605, 4.925], [-6.449, -3.738, 5.574], [-1.64, 4.67, 5.468], [-4.9, -0.965, 5.475], [-6.484, 1.858, 5.526], [-1.604, -0.922, 5.42], [-3.252, 1.931, 5.467], [-4.896, 4.689, 5.724], [-1.599, 2.766, 8.086], [-3.614, 5.379, 7.83], [-8.074, 2.811, 8.16], [-3.333, 0.087, 7.7], [-4.971, 3.161, 7.835], [-4.724, -2.805, 8.228], [-6.412, -3.721, 7.627], [-4.922, -0.944, 7.51], [-1.65, -0.817, 7.422], [-1.697, 4.63, 7.451], [-3.32, 1.981, 7.559], [-6.485, 1.842, 7.535], [-6.551, -0.043, 8.115], [-5.093, 3.054, 9.796], [-2.265, 4.954, 9.883], [-1.926, -1.441, 9.6], [-3.572, 1.992, 10.399], [-6.464, 1.703, 10.529], [-6.732, -0.308, 10.16], [-2.827, 0.076, 10.511], [-6.608, -6.004, 10.208], [-1.873, 2.944, 10.141], [-5.12, 4.68, 10.87], [-3.427, 5.674, 11.352], [-5.008, 1.298, 11.751], [-4.529, -0.588, 11.218], [-4.89, -2.445, 10.313], [-6.718, -2.192, 11.231], [-1.22, 0.093, 11.827], [-4.966, 4.052, 12.774], [-4.836, 2.222, 13.537], [-3.132, 5.204, 13.249], [-6.708, -3.877, 12.473], [-1.385, -1.147, 13.46], [-4.878, -1.335, 13.078], [-1.29, 4.203, 12.982], [-5.035, -3.453, 13.702], [-2.96, 1.151, 13.469], [-3.203, -0.721, 14.261], [-6.555, 1.386, 14.174], [-1.527, 2.408, 14.062], [-6.355, -0.626, 14.374], [-3.364, -3.27, 15.525], [-7.688, 2.444, 15.559], [-2.644, 3.807, 15.976], [-4.514, -0.84, 16.45], [-3.137, 6.679, 16.722], [-6.299, -3.173, 16.018], [-5.568, 1.519, 16.911], [-7.235, -0.55, 17.556], [-2.162, 1.026, 17.279], [-5.266, 4.04, 17.719], [-4.206, -1.873, 18.876], [-7.811, 2.591, 18.381], [-2.676, 3.358, 18.828], [-3.214, 6.168, 19.471], [-4.801, 1.197, 19.354], [-6.442, -3.27, 19.441], [-7.059, -0.505, 20.303], [-2.099, 0.59, 20.066], [-5.396, 3.993, 20.339], [-4.197, -1.486, 21.409], [-7.453, 2.231, 21.157], [-2.623, 3.214, 21.416], [-3.049, 6.236, 22.246], [-4.625, 1.212, 22.008], [-6.427, -3.6, 22.144], [-6.864, -0.555, 23.112], [-2.037, 0.408, 22.91], [-5.331, 4.082, 22.959]]}, "structure_relaxed_in_r2scan": {"lattice_angstrom": [[-1.619, 8.415, 0.0], [-6.478, -5.61, 0.0], [1.605, 0.456, 39.23]], "species": ["Pt", "Pt", "Pt", "Sc", "O", "Sc", "Sc", "Pt", "Pt", "Zn", "O", "O", "O", "Sc", "Sc", "Sc", "O", "O", "O", "O", "Zn", "Zn", "Zn", "Zn", "Zn", "Zn", "O", "O", "O", "O", "O", "O", "O", "Zn", "Zn", "Zn", "Zn", "Zn", "Zn", "Zn", "O", "O", "O", "O", "O", "O", "O", "Zn", "Zn", "Zn", "Zn", "Zn", "Zn", "Zn", "O", "O", "O", "O", "O", "O", "O", "Zn", "Zn", "Zn", "Zn", "Zn", "Zn", "Zn", "O", "O", "O", "O", "O", "O", "O", "Zn", "Zn", "Zn", "Zn", "Zn", "Zn", "Zn", "O", "O", "O", "O", "O", "O", "O", "Zn", "Zn", "Zn", "Zn", "Zn", "Zn", "Zn", "O", "O", "O", "O", "O", "O", "O", "Zn", "Zn", "Zn", "Zn", "Zn", "Zn", "Zn", "Zn", "Zn", "Zn", "Zn", "Zn", "Zn", "O", "O", "O", "O", "O", "O", "Zn", "O", "Zn", "Zn", "Zn", "Zn", "O", "O", "O", "O", "Zn", "O", "O", "Zn", "O", "Sc", "Sc", "O", "Sc", "Sc", "O", "O", "O", "O", "Zn", "O", "Sc", "O", "Sc", "Sc", "Pt", "Sc", "Pt", "Pt", "Pt", "Pt", "Pt", "Sc", "Sc", "Sc", "Pt", "Pt", "Pt", "Sc", "Sc", "Sc", "Pt", "Pt", "Pt", "Sc", "Sc", "Sc", "Pt", "Pt", "Pt", "Sc", "Sc", "Sc"], "cartesian_positions_angstrom": [[-6.416, -2.512, -15.322], [-4.39, 3.506, -15.361], [-2.313, 7.302, -15.424], [-5.971, 1.124, -14.599], [-3.808, 0.575, -14.486], [-1.702, 1.207, -14.346], [-3.424, -2.53, -14.282], [-6.802, 3.651, -13.843], [-2.485, 4.944, -13.72], [-4.338, 3.41, -12.733], [-5.998, 0.357, -12.781], [-1.896, 0.417, -12.513], [-4.237, -1.656, -12.74], [-6.242, -1.612, -12.69], [-3.907, 0.282, -12.331], [-1.893, 7.622, -12.209], [-4.423, 2.059, -11.173], [-7.491, 3.284, -10.94], [-2.307, 6.211, -10.861], [-6.251, -1.739, -10.68], [-6.025, 2.41, -10.105], [-1.62, 4.554, -10.125], [-6.81, -3.636, -10.104], [-2.824, 2.278, -10.038], [-4.551, -1.206, -9.881], [-2.187, -1.384, -9.964], [-1.608, 4.685, -8.15], [-6.394, 1.896, -8.284], [-6.466, -3.753, -8.153], [-4.854, 4.668, -8.179], [-3.229, 1.871, -8.126], [-4.876, -0.955, -7.984], [-1.62, -0.97, -8.111], [-4.819, -2.884, -7.487], [-3.267, 5.552, -7.501], [-4.809, 2.861, -7.491], [-1.584, 2.812, -7.478], [-8.072, 2.767, -7.608], [-6.488, 0.046, -7.54], [-3.22, 0.014, -7.479], [-4.86, -2.817, -5.506], [-6.48, 0.022, -5.555], [-3.226, 0.002, -5.505], [-4.853, 2.803, -5.524], [0.015, -0.012, -5.6], [-1.607, 2.806, -5.518], [-3.228, 5.6, -5.521], [-6.472, -3.769, -4.911], [-1.602, 4.682, -4.905], [-4.864, -0.934, -4.924], [-6.479, 1.879, -4.906], [-1.597, -0.938, -4.92], [-3.233, 1.872, -4.901], [-4.852, 4.677, -4.9], [-6.478, -3.74, -2.929], [-1.619, 4.675, -2.929], [-4.858, -0.935, -2.929], [-6.478, 1.87, -2.929], [-1.619, -0.935, -2.929], [-3.239, 1.87, -2.929], [-4.858, 4.675, -2.929], [-4.858, -2.805, -2.296], [-6.478, 0.0, -2.296], [-3.239, 0.0, -2.296], [-4.858, 2.805, -2.296], [0.0, 0.0, -2.296], [-1.619, 2.805, -2.296], [-3.239, 5.61, -2.296], [-4.858, -2.805, -0.316], [-6.478, 0.0, -0.316], [-3.239, 0.0, -0.316], [-4.858, 2.805, -0.316], [0.0, 0.0, -0.316], [-1.619, 2.805, -0.316], [-3.239, 5.61, -0.316], [-6.478, -3.74, 0.316], [-1.619, 4.675, 0.316], [-4.858, -0.935, 0.316], [-6.478, 1.87, 0.316], [-1.619, -0.935, 0.316], [-3.239, 1.87, 0.316], [-4.858, 4.675, 0.316], [-6.478, -3.74, 2.296], [-1.619, 4.675, 2.296], [-4.858, -0.935, 2.296], [-6.478, 1.87, 2.296], [-1.619, -0.935, 2.296], [-3.239, 1.87, 2.296], [-4.858, 4.675, 2.296], [-4.858, -2.805, 2.929], [-6.478, 0.0, 2.929], [-3.239, 0.0, 2.929], [-4.858, 2.805, 2.929], [0.0, 0.0, 2.929], [-1.619, 2.805, 2.929], [-3.239, 5.61, 2.929], [-4.835, -2.824, 4.934], [-6.489, 0.013, 4.912], [-3.265, 0.03, 4.964], [-4.884, 2.841, 4.915], [0.009, 0.032, 4.931], [-1.578, 2.799, 4.928], [-3.284, 5.621, 4.934], [-6.445, -3.729, 5.608], [-1.634, 4.685, 5.473], [-4.899, -0.963, 5.487], [-6.488, 1.871, 5.534], [-1.601, -0.914, 5.488], [-3.244, 1.945, 5.465], [-4.88, 4.678, 5.703], [-1.596, 2.824, 8.122], [-3.568, 5.316, 7.864], [-8.039, 2.875, 8.202], [-3.343, 0.156, 7.698], [-4.961, 3.169, 7.846], [-4.72, -2.728, 8.3], [-6.378, -3.653, 7.662], [-4.903, -0.917, 7.527], [-1.634, -0.726, 7.502], [-1.688, 4.686, 7.459], [-3.297, 2.037, 7.522], [-6.473, 1.881, 7.545], [-6.54, -0.009, 8.149], [-5.03, 3.148, 9.798], [-2.22, 5.101, 10.059], [-1.973, -1.388, 9.523], [-3.508, 2.066, 10.504], [-6.388, 1.782, 10.536], [-6.696, -0.26, 10.183], [-2.792, 0.111, 10.503], [-6.537, -5.978, 10.193], [-1.883, 3.08, 10.162], [-5.012, 4.789, 10.905], [-3.317, 6.037, 11.538], [-4.934, 1.373, 11.737], [-4.512, -0.528, 11.22], [-4.846, -2.413, 10.344], [-6.699, -2.208, 11.254], [-1.183, -0.119, 11.836], [-4.777, 4.072, 12.728], [-4.749, 2.216, 13.577], [-3.054, 5.201, 13.375], [-6.703, -3.949, 12.419], [-1.178, -1.063, 13.724], [-4.824, -1.279, 13.051], [-1.242, 4.191, 12.973], [-5.079, -3.631, 13.698], [-2.939, 1.105, 13.471], [-3.175, -0.755, 14.268], [-6.499, 1.331, 14.113], [-1.502, 2.366, 14.023], [-6.258, -0.649, 14.37], [-3.479, -3.28, 15.496], [-7.895, 2.259, 15.337], [-2.769, 3.748, 15.879], [-4.424, -0.796, 16.461], [-3.253, 6.596, 16.721], [-6.306, -3.293, 16.052], [-5.785, 1.378, 16.849], [-7.33, -0.765, 17.499], [-2.174, 1.042, 17.238], [-5.437, 3.862, 17.63], [-4.286, -2.064, 18.784], [-7.941, 2.52, 18.305], [-2.747, 3.236, 18.734], [-3.262, 6.08, 19.384], [-4.852, 1.067, 19.241], [-6.5, -3.376, 19.388], [-7.044, -0.578, 20.23], [-2.162, 0.442, 20.068], [-5.305, 3.895, 20.253], [-4.207, -1.46, 21.304], [-7.46, 2.216, 21.033], [-2.659, 3.169, 21.319], [-3.076, 6.225, 22.108], [-4.686, 1.23, 21.909], [-6.49, -3.498, 22.058], [-6.893, -0.534, 22.992], [-2.006, 0.403, 22.815], [-5.368, 4.108, 22.849]]}}], "notes_on_the_results": {"notes": ["in cell 1 one or more of the contact's atoms have at least four O neighbours, as in their oxide, which the mixed layer's thickness can miss; the barrier is that of this reacted interface", "in cell 1 the two interfaces together hold much more O than the semiconductor's formula gives, as the search could add and remove atoms; a real contact with less O to draw on could have another barrier", "at electron barriers under 0.37 eV the Fermi level is inside r²SCAN's own conduction band, whose electrons may hold the barrier up", "in its cell the two crystals have mixed, so the interface isn't abrupt: the barrier there is that of the mixed layer found, and not of the contact's own crystal and face, and the interface energy includes the heat of that reaction, as far as this thin cell and short search let it go", "the search could add or remove atoms at the chemical potentials given, as if from a reservoir, and the interface energy includes what that gained; had the two crystals been their only source, with pure elements left over, the same cells would give −0.21 J/m², or less if those elements reacted in turn"]}, "run_times": ["structure search with the learned potential PET-MAD (180 atoms): 698 s on 16 vCPUs (AMD EPYC).", "r²SCAN relaxation in our DFT code (180 atoms): 327 s on 16 vCPUs (Intel Xeon).", "r²SCAN single point in our DFT code (180 atoms): 2,259 s on 16 vCPUs (Intel Xeon)."]}